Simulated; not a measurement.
{"formula": "Ni7Pt3", "space_group": "C2/m", "property": "band gap", "method": {"name": "HSE06, without phonons or spin–orbit coupling", "program": "dft", "known_error": "In our tests HSE06 closed several narrow gaps, of up to 0.3 eV, and an optical one of 0.75 eV. A zero can also be false where the real crystal has a lower symmetry."}, "notes": ["The remaining notes are on the crystal's structure and ground state.", "r²SCAN can give a metal moments that are too large, or that the real one lacks, and can choose the wrong order."], "structure": {"cell": {"a": 13.182, "b": 3.666, "c": 5.146, "beta": 102.18}, "sites": [["Ni", "2a", 0, 0, 0], ["Ni", "4i", 0.1991, 0, 0.5997], ["Ni", "4i", 0.4003, 0, 0.6956], ["Ni", "4i", 0.4024, 0, 0.1966], ["Pt", "2c", 0, 0, 0.5], ["Pt", "4i", 0.1963, 0, 0.1089]], "relaxed_in": "r²SCAN", "starting_structure": "a calculated one from the Alexandria database"}, "values": {"band_gap_eV": 0.0}, "ground_state": {"method": "r²SCAN", "program": "dft", "energy_above_hull_meV_per_atom": 5, "band_gap_eV": 0.0, "band_gap_with_spin_orbit_eV": 0.0, "magnetic_order": "ferromagnetic"}, "notes_on_the_results": {"notes": ["Neither spin has a gap at the Fermi level in HSE06."]}, "run_times": {"this_property": ["HSE06 single point with band energies (10 atoms, 144 k-points, bands at 13 k-points, spin-polarised): 21 min on 16 vCPUs (AMD EPYC).", "HSE06 single point (10 atoms, 144 k-points, spin-polarised): 51 min on 16 vCPUs (AMD EPYC).", "Together these used 19 vCPU-hours."]}}